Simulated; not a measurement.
{"property": "how strain changes a point defect's energies", "host": "rock-salt ZrN", "formula": "ZrN", "defect": "S on a site of N", "symbol": "S_N", "method": "Plane-wave PAW DFT, in a supercell of 128 sites with 6×6×6 k-points, Methfessel–Paxton smearing of 0.2 eV and the defect's own symmetry, at 0 K and without vibrations, dispersion or spin–orbit coupling. It started on that site and was rattled and relaxed, and no other site was searched. PBEsol relaxed the atoms to 0.005 eV/Å without strain, and to 0.01 at each strain of the series. r²SCAN and RPBE each moved the atoms again, without strain. Each method has its own lattice and elastic constants, and its cutoff's middle is 510 eV in PBEsol, 570 eV in r²SCAN and 510 eV in RPBE. Each relaxed cell was searched for lower electronic states of that symmetry. A strained one starts from the unstrained structure and magnetic order, so another form may come lower under strain. Dipoles come from the stress less the perfect supercell's, averaged over the defect's own symmetry.", "known_error": "On about 4×4×4 k-points the main method (PBEsol, or RPBE in Fe, Co and Ni) missed 63 measured volumes of solutes and vacancies in elemental metals by just over 25% of their mean size on average, with every clear sign right, which narrowly fails a mark that was set beforehand. It was worst in iron and for both vacancies that were checked, whose contractions came out about twice the measured ones. No compound was checked. The series' departures from straight lines depend on the k-mesh, and are unsure.", "definitions": "Strain and stress are positive in tension. The conventional cell's a lies along x and its b in the plane of x and y, and tensors are listed as xx, yy, zz, yz, xz and xy. The elastic dipole is minus the formation energy's slope in the strain, with the atoms' chemical potentials fixed. The relaxation volume is that energy's slope in the pressure, where 1 Å³ is 6.24 meV/GPa. It's the crystal's change of volume at a fixed number of sites. An atom's listed neighbours are only its nearest, and may leave out bonds that are over about a tenth longer. Under biaxial strain the crystal is a film on the named plane with a free face, and under uniaxial stress a bar along the named direction with free sides, both by linear elasticity.", "notes": [], "host_crystal": {"space_group": "Fm-3m", "a_b_c_Å": {"PBEsol": [4.552, 4.552, 4.552], "r²SCAN": [4.586, 4.586, 4.586], "RPBE": [4.619, 4.619, 4.619]}, "volume_per_atom_Å3": {"PBEsol": 11.79, "r²SCAN": 12.06, "RPBE": 12.32}, "bulk_modulus_GPa": {"PBEsol": 269, "r²SCAN": 262, "RPBE": 237}, "elastic_constants_in_PBEsol_GPa": {"C11": 582, "C12": 112, "C44": 124}}, "structure_in_PBEsol": {"point_group_within_0.04_Å": "m-3m", "in_words": "One S has 6 Zr at 2.44 Å, and lies on a site of N, which in the perfect crystal has 6 neighbours at a mean 2.28 Å.", "nearest_atoms_Å": ["S 0.00 0.00 0.00", "Zr -2.44 0.00 0.00", "Zr 0.00 0.00 -2.44", "Zr 0.00 2.44 0.00", "Zr 0.00 -2.44 0.00", "Zr 0.00 0.00 2.44", "Zr 2.44 0.00 0.00"]}, "Bader_charges_and_volumes_in_PBEsol": "S -1.48 e and 17.2 Å³; the perfect host's N -1.87 e and 12.0 Å³; the perfect host's Zr +1.87 e and 11.6 Å³", "elastic_dipole_eV": {"PBEsol": [17.9, 17.9, 17.9, 0.0, 0.0, 0.0], "r²SCAN": [18.6, 18.6, 18.6, 0.0, 0.0, 0.0], "RPBE": [17.3, 17.3, 17.3, 0.0, 0.0, 0.0]}, "relaxation_volume_Å3": {"PBEsol": 10.6, "r²SCAN": 11.3, "RPBE": 11.7}, "slopes_of_the_formation_energy": {"meV_per_%_of_biaxial_strain": {"(0 0 1)": {"PBEsol": -288, "r²SCAN": -292, "RPBE": -271}}, "meV_per_%_of_strain_under_uniaxial_stress": {"[1 0 0]": {"PBEsol": -121, "r²SCAN": -121, "RPBE": -111}}}, "agreement_of_the_methods": "Each of the defect's volumes and slopes has 3 methods. Of the 3 that aren't close to zero, they agree on every sign, and their range is a median 8% of the largest size.", "series_in_PBEsol": {"hydrostatic_pressure": {"volume_change_%": [-1.5, 0.0, 1.5], "pressure_GPa": [4.17, 0.0, -3.89], "defect": {"change_in_formation_energy_meV": [271, 0, -265], "mean_distance_from_S_to_its_6_nearest_Zr_Å": [2.427, 2.442, 2.458]}}, "biaxial_strain_on_(0 0 1)": {"strain_%": [-2.0, -1.0, 0.0, 1.0, 2.0], "stress_GPa": [-14.84, -6.95, 0.0, 6.1, 11.43], "volume_change_per_unit_strain": 1.61, "defect": {"change_in_formation_energy_meV": [622, 300, 0, -277, -531], "mean_distance_from_S_to_its_6_nearest_Zr_Å": [2.41, 2.426, 2.442, 2.459, 2.477]}}, "uniaxial_stress_along_[1 0 0]": {"strain_%": [-1.0, 0.0, 1.0], "stress_GPa": [-5.77, 0.0, 5.15], "volume_change_per_unit_strain": 0.68, "defect": {"change_in_formation_energy_meV": [127, 0, -115], "mean_distance_from_S_to_its_6_nearest_Zr_Å": [2.435, 2.442, 2.45]}}}, "run_times": ["PBEsol relaxation, in the DFT code (128 atoms): 73 s on 32 vCPUs (Intel Xeon).", "PBEsol relaxation and search for lower states of the perfect supercell, in the DFT code (128 atoms): 114 s on 32 vCPUs (Intel Xeon).", "PBEsol relaxation and search for lower states, in the DFT code (128 atoms): 283 s on 32 vCPUs (AMD EPYC).", "PBEsol relaxations and searches for lower states under strain of the perfect supercell, in the DFT code, 3 runs (128 atoms): 236 to 870 s each on 32 vCPUs (AMD EPYC, Intel Xeon).", "PBEsol relaxations and searches for lower states under strain, in the DFT code, 3 runs (128 atoms): 879 to 1,987 s each on 32 vCPUs (Intel Xeon).", "r²SCAN relaxation and search for lower states of the perfect supercell, in the DFT code (128 atoms): 167 s on 32 vCPUs (Intel Xeon).", "r²SCAN relaxation and search for lower states, in the DFT code (128 atoms): 458 s on 32 vCPUs (AMD EPYC).", "RPBE relaxation and search for lower states of the perfect supercell, in the DFT code (128 atoms): 165 s on 32 vCPUs (Intel Xeon).", "RPBE relaxation and search for lower states, in the DFT code (128 atoms): 360 s on 32 vCPUs (AMD EPYC)."]}